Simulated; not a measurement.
{"formula": "CH3NH3SnI3", "space_group": "Pm", "property": "refractive index and optical absorption", "method": {"name": "r²SCAN+rVV10 by independent particles, moved to HSE06's gap, without excitons, local fields, phonons or spin–orbit coupling", "program": "dft", "known_error": "In our tests on 54 crystals with direct gaps over 1.2 eV, it missed the refractive index measured below the gap by 3% on average, while Abbe numbers were about a quarter too high, and absorption near the edge was often only half the measured."}, "notes": ["If p, d or f levels of I form a band edge, spin–orbit coupling mixes them, which can shrink the spread between polarisations.", "If this is a halide perovskite, its gap with the coupling is far too narrow: in our tests by 0.5 eV with germanium, and in static cubic cells by 1.1 to 2.1 with tin and 1.5 with lead.", "Coordinates of k are in the reciprocal axes of the conventional cell.", "The remaining notes are on the crystal's structure and ground state.", "Another structure of this formula may hold other molecules, as an isomer does, and then isn't a form of the same compound.", "The ground state's two gaps alone don't show whether spin–orbit coupling has inverted the bands.", "With spin–orbit coupling a gap in r²SCAN+rVV10 is usually too narrow, unless the bands are inverted, so it needn't be nearer the real one than the gap without."], "caution": "Some of these results are doubtful; see the notes after them.", "structure": {"cell": {"a": 6.243, "b": 6.178, "c": 6.251, "beta": 93.44}, "sites": [["N", "1a", 0, 0, 0], ["H", "1a", 0.1607, 0, 1.0434], ["H", "1a", 0.6985, 0, 0.1332], ["H", "2c", 0.9703, 0.1347, 0.9055], ["H", "2c", 0.9039, 0.1447, 0.2841], ["Sn", "1b", 0.4181, 0.5, 0.6261], ["C", "1a", 0.8665, 0, 0.19], ["I", "1a", 0.4337, 0, 0.6406], ["I", "1b", 0.3799, 0.5, 0.152], ["I", "1b", 0.9073, 0.5, 0.6695]], "relaxed_in": "r²SCAN+rVV10", "starting_structure": "a calculated one from the Alexandria database"}, "values": {"refractive_index_at_long_wavelengths": 2.68, "electronic_permittivity": 7.18, "refractive_index_at_589_nm": 2.98, "refractive_index_at_589_nm_by_polarisation": {"along b": 2.95, "perpendicular to the bc plane": 2.99, "along c": 3.02}, "birefringence_at_long_wavelengths": 0.207, "birefringence_at_589_nm": 0.078, "abbe_number": null, "onset_of_direct_absorption_at_1_per_μm_eV": 0.86, "onset_above_band_gap_eV": 0.07, "onset_of_direct_absorption_at_10_per_μm_eV": 1.73, "direct_absorption_at_589_nm_per_μm": 23, "efficiency_of_an_ideal_solar_cell_0.5_μm_thick_by_direct_absorption_percent": 24.2}, "ground_state": {"method": "r²SCAN+rVV10", "program": "dft", "energy_above_hull_meV_per_atom": 41, "magnetic_order": "none"}, "notes_on_the_results": {"notes": ["Every transition is moved up by 0.22 eV, which makes the least direct gap 0.80 eV, as in HSE06. That is also its band gap, to within 0.02 eV.", "The transition across r²SCAN+rVV10's least direct gap, at the zone-boundary point k = (0.5, 0.5, −0.5), is allowed: its Kane energy 2|p|²/m is 7.25 eV, as a mean over polarisations. That is summed over the 2 transitions within about 0.03 eV of the lowest.", "Some polarisation reaches 1 per μm at 0.83 eV, and at 0.98 eV all of them do, a spread of 0.15 eV. The first polarisation lies at 19° from a and the last at 19° from c, 87° apart.", "Up to 8 eV, the mean ε₂, smoothed by 0.1 eV, has peaks of 6.5 at 2.2 eV, 4.2 at 4.0 eV, 2.9 at 6.1 eV and 5.1 at 7.2 eV.", "Light of 589 nm lies above the direct gap, so the index there is the real part of a complex one, which we haven't tested and which can change fast with the wavelength. The mean index doesn't rise from 656 nm to 486, where it is 3.10 and 2.53, so it has no Abbe number.", "Sunlight (AM1.5G) offers 55.0 mA/cm² above the band gap of 0.79 eV, of which a film 500 nm thick on a mirror, with no reflection at its front, absorbs 51.8. With only the radiative loss of a perfect absorber with that gap, a film's efficiency would be 24.2%.", "Spin–orbit coupling, which is left out, narrows the least direct gap by 0.35 eV, and may move the onsets by as much. A solar cell's efficiency could be far from this one.", "The onsets share the error of HSE06's gap. In our tests on 27 semiconductors to which it gave under 1 eV, HSE06 missed the measured gap by 0.2 eV on average.", "The remaining notes are on the crystal's structure and ground state.", "The crystal's relaxation moved far from the starting structure.", "The crystal's strongest bonds, judged by their lengths, formed layers before its relaxation, and now form a three-dimensional network.", "Another structure of this formula, one from the Materials Project in space group Pnma, lies 5 meV per atom below the crystal.", "At its size, the gap in r²SCAN+rVV10 is typically 20 to 40% too narrow, by our tests, and can be under half the real one."]}, "run_times": {"this_property": ["HSE06 single point with band energies (12 atoms, 72 k-points, bands at 3 k-points): 32 s on 16 vCPUs (Intel Xeon).", "r²SCAN+rVV10 single point with independent-particle optics (12 atoms, 128 k-points, 87 bands, k·p interpolation between the k-points): 91 s on 4 vCPUs (Intel Xeon).", "r²SCAN+rVV10 single point with independent-particle optics (12 atoms, 128 k-points, 1 k-point for the optics, 18 empty bands): 70 s on 4 vCPUs (Intel Xeon).", "Together these used 19 vCPU-minutes."]}}